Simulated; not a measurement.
{"formula": "CuZn2MnSe4", "space_group": "I-42m", "property": "orbital make-up of the electronic states", "method": {"name": "r²SCAN, with Löwdin's projections of the states", "program": "our DFT code", "known_error": "In our tests on 61 crystals, our DFT code and VASP agreed within 0.05 eV on a centre and 1 point on a share nine times in ten, but another choice of orbitals often changes a share by 10 to 60% of itself, and typically moves a centre by 0.1 eV, or by 0.3 for an early metal's d and 0.7 for a metal's p."}, "notes": ["Our DFT code projects the states on free atoms' orbitals, made orthogonal by Löwdin's method, and our own script averages over energy, so counts and shares are approximate.", "A shell's centre is the mean energy of the middle 80% of its filled states, over all its element's atoms, and its marks are the means around their 10% and 90% points. Its count includes its share of the bonds, so a formally empty shell has one too.", "In our tests against measurement (in arXiv:1505.05245 and arXiv:2007.11150), r²SCAN put the d states of Zn and Cd 1.6 to 3.2 eV too high.", "Energies are from the Fermi level, and states are counted down to −12 eV, or −17 for Zn 3d and Se 4p. A shell may have gaps between its marks, so its centre is a mean and needn't be a level. Weight in a distant band can pull a mark far out, and the centre too.", "Densities of states are of both spins, and are converged to about 5%, except beside narrow peaks and in dips. Those at the Fermi level are averaged over about 0.1 eV, so beside a steep edge they take in its tail.", "The rest of the states lies in shells that aren't named, such as most elements' outer s, or in no orbital, as between the atoms. Most metals' empty p shells aren't projected on, so their neighbours' counts and shares take in part of that weight.", "These states are calculated without spin–orbit coupling, which would split Se 4p.", "The remaining notes are on the crystal's structure and ground state.", "Without a U, r²SCAN can turn an insulating sulfide or selenide with moments into a metal, as r²SCAN did GaV₄S₈ in our tests, though most such metals had no gap in HSE06 either.", "r²SCAN can give a metal moments that are too large, or that the real one lacks, and can choose the wrong order."], "caution": "The crystal's structure or ground state is in some doubt; see the notes after the results.", "values": {"filled_shells": {"Cu 3d": {"electrons_per_atom": 9.6, "centre_eV": -2.06, "lower_mark_eV": -3.4, "upper_mark_eV": -0.7}, "Zn 3d": {"electrons_per_atom": 10.0, "centre_eV": -6.78, "lower_mark_eV": -6.9, "upper_mark_eV": -6.3}, "Mn 3d": {"electrons_per_atom": 5.3, "centre_eV": -2.96, "lower_mark_eV": -4.1, "upper_mark_eV": -1.1}, "Se 4p": {"electrons_per_atom": 5.0, "centre_eV": -2.93, "lower_mark_eV": -5.3, "upper_mark_eV": -0.8}}, "states_at_the_fermi_level_per_eV_per_atom": 0.34, "mean_states_per_eV_per_atom_in_ranges_from_the_fermi_level": {"−1.5 to 0 eV": 0.72, "−0.3 to 0 eV": 0.3, "0 to 0.3 eV": 0.3, "0 to 1.5 eV": 0.083}, "shares_at_the_fermi_level_percent": {"Se 4p": 60, "Cu 3d": 25, "Mn 3d": 10, "Zn 3d": 1, "the rest": 4}, "states_at_the_fermi_level_per_eV_per_atom_of_its_element": {"Cu 3d": 0.68, "Zn 3d": 0.013, "Mn 3d": 0.27, "Se 4p": 0.42}}, "structure": {"cell": {"a": 5.593, "c": 11.507}, "sites": [["Cu", "2a", 0, 0, 0], ["Zn", "4d", 0, 0.5, 0.25], ["Mn", "2b", 0, 0, 0.5], ["Se", "8i", 0.2436, 0.2436, 0.1247]], "relaxed_in": "r²SCAN", "starting_structure": "a calculated one from the Alexandria database"}, "ground_state": {"method": "r²SCAN", "program": "our DFT code", "energy_above_hull_meV_per_atom": 39, "magnetic_order": "ferromagnetic"}, "notes_on_the_results": {"notes": ["Within 1.5 eV of the Fermi level the density of states, per eV and atom and averaged over about 0.1 eV, is highest (1.05) at −1.05 eV. Within 1.5 eV of the Fermi level it is lowest (0.000) at +1.25 eV.", "The remaining notes are on the crystal's structure and ground state.", "The Mn ions lie on a symmetry axis and, by a rough count from the net moment, may have their d level partly filled. Uniform strains that split it led to no clearly lower state, but no run started from a Jahn–Teller distortion that alternates from ion to ion. So r²SCAN could have missed a gap that needs such a distortion, or an order of the orbitals or charges."]}, "run_times": {"this_property": ["Our DFT code, r²SCAN single point with density of states (8 atoms, 7×7×7 k-mesh, 13×13×13 k-mesh for the density of states, spin-polarised): 61 s on 16 vCPUs (AMD EPYC)."]}}